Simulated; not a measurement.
{"formula": "La8IrSe4S3", "space_group": "R-3m", "property": "orbital make-up of the electronic states", "method": {"name": "r²SCAN+rVV10, with Löwdin's projections of the states", "program": "our DFT code", "known_error": "In our tests on 61 crystals, our DFT code and VASP agreed within 0.05 eV on a centre and 1 point on a share nine times in ten, but another choice of orbitals often changes a share by 10 to 60% of itself, and typically moves a centre by 0.1 eV, or by 0.3 for an early metal's d and 0.7 for a metal's p."}, "notes": ["Our DFT code projects the states on free atoms' orbitals, made orthogonal by Löwdin's method, and our own script averages over energy, so counts and shares are approximate.", "A shell's centre is the mean energy of the middle 80% of its filled states, over all its element's atoms, and its marks are the means around their 10% and 90% points. Its count includes its share of the bonds, so a formally empty shell has one too.", "Energies are from the Fermi level, and states are counted down to −12 eV, or −17 for La 5d, Se 4p and S 3p. A shell may have gaps between its marks, so its centre is a mean and needn't be a level. Weight in a distant band can pull a mark far out, and the centre too.", "Densities of states are of both spins, and are converged to about 5%, except beside narrow peaks and in dips. Those at the Fermi level are averaged over about 0.1 eV, so beside a steep edge they take in its tail.", "The rest of the states lies in shells that aren't named, such as most elements' outer s, or in no orbital, as between the atoms. Most metals' empty p shells aren't projected on, so their neighbours' counts and shares take in part of that weight.", "The d shell of La is wide enough to take in part of the neighbours' states, so its weight in the filled states and at the Fermi level can be too high.", "The f shell of La is empty in the free atom, so its count is mixed in from other states, and its weight in the filled states and at the Fermi level depends much on the projection.", "These states are calculated without spin–orbit coupling, which would split Ir 5d and Se 4p."], "structure": {"cell": {"a": 8.461, "c": 20.969}, "sites": [["La", "6c", 0, 0, 0.2546], ["La", "18h", 0.1632, 0.8368, 0.0776], ["Ir", "3a", 0, 0, 0], ["Se", "3b", 0, 0, 0.5], ["Se", "9d", 0.5, 0, 0.5], ["S", "9e", 0.5, 0, 0]], "relaxed_in": "r²SCAN+rVV10", "starting_structure": "a calculated one from the Alexandria database"}, "values": {"filled_shells": {"La 5d": {"electrons_per_atom": 2.1, "centre_eV": null, "lower_mark_eV": null, "upper_mark_eV": -0.2}, "La 4f": {"electrons_per_atom": 0.2, "centre_eV": -2.54, "lower_mark_eV": -4.5, "upper_mark_eV": -0.2}, "Ir 5d": {"electrons_per_atom": 7.9, "centre_eV": -2.74, "lower_mark_eV": -3.3, "upper_mark_eV": -2.3}, "Se 4p": {"electrons_per_atom": 4.5, "centre_eV": -4.15, "lower_mark_eV": -5.1, "upper_mark_eV": -3.3}, "S 3p": {"electrons_per_atom": 4.5, "centre_eV": -4.53, "lower_mark_eV": -5.2, "upper_mark_eV": -3.7}}, "states_at_the_fermi_level_per_eV_per_atom": 0.51, "mean_states_per_eV_per_atom_in_ranges_from_the_fermi_level": {"−1.5 to 0 eV": 0.29, "−0.3 to 0 eV": 0.58, "0 to 0.3 eV": 0.5, "0 to 1.5 eV": 0.8}, "shares_at_the_fermi_level_percent": {"La 5d": 74, "La 4f": 10, "Se 4p": 2, "S 3p": 2, "Ir 5d": 1, "the rest": 11}, "states_at_the_fermi_level_per_eV_per_atom_of_its_element": {"La 5d": 0.77, "La 4f": 0.099, "Ir 5d": 0.08, "Se 4p": 0.047, "S 3p": 0.042}}, "ground_state": {"method": "r²SCAN+rVV10", "program": "our DFT code", "energy_above_hull_meV_per_atom": 0, "magnetic_order": "none"}, "notes_on_the_results": {"notes": ["Part of La 5d lies far down, among the s bands, which pull its lower mark down to −8.3 eV, and can pull its centre too, which comes out at −3.08 eV, so neither is given as a value.", "Within 1.5 eV of the Fermi level the density of states, per eV and atom and averaged over about 0.1 eV, is highest (1.94) at the upper end of that range. Unaveraged, it is under 0.002, as in a gap or a very light band, from about −2.22 to −0.92 eV."]}, "run_times": {"this_property": ["Our DFT code, r²SCAN+rVV10 single point with density of states (16 atoms, 5×5×5 k-mesh, 10×10×10 k-mesh for the density of states): 48 s on 16 vCPUs (AMD EPYC)."]}}